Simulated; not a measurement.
{"formula": "Sr2CaAu4Zn3", "space_group": "P-4m2", "property": "optical response and colour of a metal", "method": {"name": "r²SCAN", "program": "dft", "known_error": "In our tests on 21 metals, its reflectance near 633 nm missed the measured one by 4 percentage points in the median, but by 19 to 28 in copper, TiN and AuAl₂, and in an earlier test by 38 in VN."}, "notes": ["The spectrum is that of independent particles, without local fields or spin–orbit coupling. The free electrons' damping isn't calculated, but taken as 0.1 eV. The transitions between bands are smeared by 0.1 eV, and their lifetimes, which would smooth peaks and dips, are left out.", "A reflectance is a flat surface's at normal incidence, and the colour is that of its mirror reflection in daylight. They and ε are means over polarisations. The film is free-standing and has that mean ε, and the sunlight is AM1.5G. The sphere is far smaller than the wavelength, and a value for a range is a mean over photon energy.", "r²SCAN puts the filled d bands of Au too high, so any transitions from them begin too low, in a true metal by some tenths of an eV.", "The lowest plasmon is taken as the first energy at which ε₁ rises through zero with an ε₂ under 2, or under 5 if that zero is sharp. The strongest peak of energy loss can lie far higher. Over 8 eV ε₁ often grazes zero, so the plasmon can be many eV wide, and another zero could have counted. Its energy hasn't been tested against measurement."], "structure": {"cell": {"a": 4.483, "c": 11.517}, "sites": [["Sr", "2g", 0, 0.5, 0.2773], ["Ca", "1a", 0, 0, 0], ["Au", "1c", 0.5, 0.5, 0.5], ["Au", "1d", 0, 0, 0.5], ["Au", "2g", 0, 0.5, 0.84], ["Zn", "1b", 0.5, 0.5, 0], ["Zn", "2g", 0, 0.5, 0.6171]], "relaxed_in": "r²SCAN", "starting_structure": "a calculated one from the Alexandria database"}, "values": {"unscreened_plasma_energy_of_free_electrons_eV": 4.14, "least_unscreened_plasma_energy_over_polarisations_eV": 3.55, "polarisation_of_plasmon_and_onset": "across c", "lowest_plasmon_eV": 8.78, "interband_onset_eV": null, "reflectance_percent": {"450 nm": 65, "550 nm": 66, "633 nm": 67, "650 nm": 67}, "permittivity_at_633_nm": {"ε1": -11, "ε2": 13}, "interband_ε2": {"0.5 eV": 103, "0.75 eV": 57, "1 eV": 33, "1.25 eV": 29, "1.5 eV": 20, "2 eV": 13, "3 eV": 4.7, "5 eV": 4.0}, "plasmonic_quality_−ε1/ε2_at_633_nm": 0.82, "colour_CIELAB": {"L*": 85, "a*": 2, "b*": 2, "C*": 2}, "sunlight_absorbed_by_an_opaque_piece_percent": 29, "daylight_through_a_10_nm_film_percent": 35, "width_of_hyperbolic_range_eV": 0.0, "absorption_of_a_small_sphere_in_water_um2_per_um3": {"400 to 700 nm": 26, "700 to 1350 nm": 4.5}, "mean_interband_ε2_from_800_to_2500_nm": 43}, "ground_state": {"method": "r²SCAN", "program": "dft", "energy_above_hull_meV_per_atom": 71, "magnetic_order": "none"}, "notes_on_the_results": {"notes": ["The free electrons' plasma energy is 4.14 eV (4.4 across c and 3.5 along c). The plasmon is given for light polarised across c, where the crystal conducts best. That polarisation's ε₁ first rises through zero at 4.13 eV, but with an ε₂ of 2.5 that is too damped to count as a plasmon. With such a loss a zero counts only if its width is under a fifth of its energy, and this one's width is 1.61 eV. The lowest zero that is sharp, or has little loss, is the plasmon at 8.78 eV. By axis, the lowest plasmons are: none under 8 eV (a zero at 4.13 eV is too damped) across c and 4.30 eV along c.", "Up to 8 eV, the mean ε₂ of the transitions between bands has a local peak of 4.8 at 5.5 eV. For light polarised across c, the ε₂ of the transitions between bands is already over 1 at 0.3 eV, the lowest energy that is looked at, so no onset is given. A clear window, in which it stays under 1 just above the plasmon, is looked for only where the plasmon lies under 5 eV.", "At 633 nm, by axis, ε is −8.1 + 14i across c and −16 + 11i along c. Depending on the polarisation, it reflects 62% across c and 77% along c, a contrast of 15 points.", "Between 0.5 and 5 eV, a small sphere of it in water absorbs with its most prominent peak at 3.72 eV, where its cross-section for each volume is 128 μm² per μm³ and ε is −2.4 + 2.6i for the polarisation that absorbs most. The sphere's plasmon needs ε₁ near −3.5 and a small ε₂.", "From 4.13 eV to 4.30 eV, ε₁ is negative for one polarisation and positive for another, and that is the widest of several such stretches. But to count as hyperbolic it has to be larger in size than ε₂ in both, and no such range is 0.05 eV wide. Within that stretch it comes nearest at 4.27 eV, where ε is 0.37 + 2.8i across c and −0.22 + 1.6i along c."]}, "run_times": {"this_property": ["r²SCAN single point with independent-particle optics (10 atoms, 256 k-points, 128-point k-mesh for the optics, 155 bands, k·p interpolation between the k-points): 1.9 min on 4 vCPUs (Intel Xeon)."]}}